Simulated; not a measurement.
{"formula": "VMoCoPt", "space_group": "Pmmm", "property": "orbital make-up of the electronic states", "method": {"name": "r²SCAN, with Löwdin's projections of the states", "program": "our DFT code", "known_error": "In our tests on 61 crystals, our DFT code and VASP agreed within 0.05 eV on a centre and 1 point on a share nine times in ten, but another choice of orbitals often changes a share by 10 to 60% of itself, and typically moves a centre by 0.1 eV, or by 0.3 for an early metal's d and 0.7 for a metal's p."}, "notes": ["Our DFT code projects the states on free atoms' orbitals, made orthogonal by Löwdin's method, and our own script averages over energy, so counts and shares are approximate.", "A shell's centre is the mean energy of the middle 80% of its filled states, over all its element's atoms, and its marks are the means around their 10% and 90% points. Its count includes its share of the bonds, so a formally empty shell has one too.", "Energies are from the Fermi level, and states are counted down to −12 eV, or −17 for V 3d and Mo 4d. A shell may have gaps between its marks, so its centre is a mean and needn't be a level. Weight in a distant band can pull a mark far out, and the centre too.", "Densities of states are of both spins, and are converged to about 5%, except beside narrow peaks and in dips. Those at the Fermi level are averaged over about 0.1 eV, so beside a steep edge they take in its tail.", "The rest of the states lies in shells that aren't named, such as most elements' outer s, or in no orbital, as between the atoms. Most metals' empty p shells aren't projected on, so their neighbours' counts and shares take in part of that weight.", "These states are calculated without spin–orbit coupling, which would split Pt 5d.", "The remaining notes are on the crystal's structure and ground state.", "r²SCAN puts the magnetic metals Cr, Fe and Co too low in energy beside many of their compounds, so one that has been made can seem unstable, most of all where that element is among its competing phases.", "r²SCAN can give a metal moments that are too large, or that the real one lacks, and can choose the wrong order."], "structure": {"cell": {"a": 3.653, "b": 3.834, "c": 3.859}, "sites": [["V", "1a", 0, 0, 0], ["Mo", "1f", 0.5, 0.5, 0], ["Co", "1g", 0, 0.5, 0.5], ["Pt", "1d", 0.5, 0, 0.5]], "relaxed_in": "r²SCAN", "starting_structure": "a calculated one from the Alexandria database"}, "values": {"filled_shells": {"V 3d": {"electrons_per_atom": 3.9, "centre_eV": -2.04, "lower_mark_eV": -5.2, "upper_mark_eV": -0.4}, "Mo 4d": {"electrons_per_atom": 5.4, "centre_eV": -2.76, "lower_mark_eV": -5.7, "upper_mark_eV": -0.7}, "Co 3d": {"electrons_per_atom": 7.8, "centre_eV": -2.16, "lower_mark_eV": -4.4, "upper_mark_eV": -0.8}, "Pt 5d": {"electrons_per_atom": 8.8, "centre_eV": -4.55, "lower_mark_eV": -5.8, "upper_mark_eV": -1.9}}, "states_at_the_fermi_level_per_eV_per_atom": 0.55, "mean_states_per_eV_per_atom_in_ranges_from_the_fermi_level": {"−1.5 to 0 eV": 1.15, "−0.3 to 0 eV": 0.63, "0 to 0.3 eV": 0.68, "0 to 1.5 eV": 0.98}, "shares_at_the_fermi_level_percent": {"V 3d": 32, "Mo 4d": 28, "Co 3d": 20, "Pt 5d": 9, "the rest": 10}, "states_at_the_fermi_level_per_eV_per_atom_of_its_element": {"V 3d": 0.71, "Mo 4d": 0.61, "Co 3d": 0.44, "Pt 5d": 0.2}}, "ground_state": {"method": "r²SCAN", "program": "our DFT code", "energy_above_hull_meV_per_atom": 102, "magnetic_order": "antiferromagnetic"}, "notes_on_the_results": {"notes": ["Within 1.5 eV of the Fermi level the density of states, per eV and atom and averaged over about 0.1 eV, is highest (1.62) at +1.40 eV. Within 1.5 eV of the Fermi level it is lowest (0.55) at the Fermi level."]}, "run_times": {"this_property": ["Our DFT code, r²SCAN single point with density of states (8 atoms, 490 k-points, 2,592-point k-mesh for the density of states, spin-polarised): 32 s on 16 vCPUs (AMD EPYC)."]}}